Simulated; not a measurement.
{"formula": "KCu4Sb2", "space_group": "R-3m", "property": "Bader charges", "method": {"name": "r²SCAN, with Bader's analysis of the density", "program": "our DFT code", "known_error": "In our tests on over 100 crystals, our DFT code's and VASP's mean charges of an element differed by 0.01 e in the median, and by about 0.3 e at most, in perchlorates, where our DFT code's match a calculation with all the electrons."}, "notes": ["Sites are numbered by element in the order of the structure's list, and are given only where an element's atoms differ by 0.05 e or more.", "A Bader charge is not an oxidation state: in a salt it's usually smaller, and in an alloy it also counts how the atoms share the space.", "Our own script averages the atoms' charges, and gives any maximum of the density on a bond between two like atoms of a non-metal or metalloid to those atoms.", "Electrons between the atoms, as in an electride, count as an atom's unless the density has a maximum there.", "The values leave out spin–orbit coupling."], "structure": {"cell": {"a": 4.264, "c": 27.53}, "sites": [["K", "3a", 0, 0, 0], ["Cu", "6c", 0, 0, 0.1442], ["Cu", "6c", 0, 0, 0.454], ["Sb", "6c", 0, 0, 0.2411]], "relaxed_in": "r²SCAN", "starting_structure": "a calculated one from the Materials Project"}, "values": {"mean_charges_e": {"K": 0.77, "Cu": 0.01, "Sb": -0.41}, "charges_of_unlike_sites_e": {"Cu1": 0.09, "Cu2": -0.07}, "mean_basin_volumes_Å3": {"K": 22.9, "Cu": 13.7, "Sb": 33.3}}, "ground_state": {"method": "r²SCAN", "program": "our DFT code", "energy_above_hull_meV_per_atom": 6, "magnetic_order": "none"}, "run_times": {"this_property": ["Our DFT code, r²SCAN single point with Bader charges (7 atoms, 722 k-points): 27 s on 4 vCPUs (AMD EPYC)."]}}